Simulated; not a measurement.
{"subject": "Diffusion of one Mn adatom on monolayer h-BN under 3% of biaxial tension", "series": ["Adatoms on monolayer h-BN under 3% of biaxial tension, in which the adatom changes", "Mn adatoms on monolayer h-BN, under strain, in which the biaxial strain changes"], "substrate": "The cell has B₂₅N₂₅ and one adatom, in 12.87 × 12.87 Å at 60°, and is 15.5 Å high. The sheet is free-standing, with no atom held, and its unstrained r²SCAN+rVV10 lattice constant is 2.499 Å. The clean slab was relaxed in each semilocal method, also from one random shake, which found nothing lower by over 0.02 eV.", "method": {"r²SCAN+rVV10": "Plane-wave PAW in the DFT code, with a cutoff of 510 eV (the middle of a smooth one), 2 × 2 k-points centred on Γ, Gaussian smearing of 0.01 eV extrapolated to zero, and a dipole correction. Spin is collinear, with a free moment. Each site and saddle is converged to 0.03 eV/Å on DFT's own forces, and each saddle's DFT curvature along its path is negative or nearly zero, unless a doubt says otherwise. Forces had an SCF tolerance of 1e-6 eV an atom, which is looser than the default. Each energy had the default, and the program's search for lower electronic states.", "rev-vdW-DF2": "Converged in the same way at its own lattice constant (+0.4%), with a cutoff of 510 eV. r²SCAN+rVV10's points didn't give its barriers, so it had a search of its own, from those paths.", "PBEsol": "Converged in the same way at its own lattice constant (+0.2%), with a cutoff of 510 eV. Its points began at r²SCAN+rVV10's, and it had no search of its own for other sites or paths.", "HSE06+D3(BJ)": "Single points on r²SCAN+rVV10's structures, at 510 eV, with the search for lower electronic states. D3 has its published weights, under which its coefficients can jump along a path, so the barriers are HSE06's without it. Only each route's highest saddle was repeated.", "search": "The learned potential PET-OMat-S v1.0.0, corrected to this case's 111 r²SCAN+rVV10 points, proposed the structures. From 6 unlike places it found 4 sites and traced 5 paths between sites. Exchange with the surface's atoms isn't covered. Every energy here is DFT's, but which sites a saddle joins, and the stability of each point in other directions, rest on that corrected potential.", "left_out": "The energies have no zero-point or thermal part, and no spin–orbit coupling. The cell is neutral, and the surface has no defects but those named."}, "known_errors": ["Against 87 measured barriers on flat faces, mostly of metals, r²SCAN+rVV10's median error is 26% (0.08 eV), more often too high than too low, which misses our mark of 20%. Between cases that share an adatom or a substrate and differ by over 0.1 eV, it has the right order in 169 of 186 pairs, with a mean error of 47% of the mean difference. The measurements have errors too, and those of different laboratories sometimes differ severalfold. Only 9 of them aren't on metals (Ge(001), Si(001), TiO2(110), graphene), and there the median error is 31% (0.09 eV), or 26% in PBEsol.", "Against 26 measured adsorption energies of metal atoms, nearly all on metals, r²SCAN+rVV10's median error is 26% (0.53 eV; always guessing the measured median gives 15%), and it binds too strongly in 21. That misses our mark of 10%.", "A harder search from other starts, begun on another potential, was made for 10 random cases of this sort. It changed 1 of 8 barriers by over 0.03 eV (+0.03 eV), and 1 more had a value in only one of the searches. Rearranged structures are only met by chance, and it met one over 0.1 eV below the usual search's lowest in none of those cases. In one its lowest site was 0.4 eV (15%) higher.", "In 5 random cases on sheets, a wider cell changed barriers by a mean of 0.01 eV (2% of their mean size) and at most 0.02 eV, and adsorption energies by a mean of 0.03 eV (1% of their mean size) and at most 0.08 eV. In 1 case the larger cell gave no barrier."], "meanings": "An adsorption energy is from the clean slab and the free atom, and is negative where the atom binds. A barrier for hopping is the highest saddle on the lowest route that was found from the adatom's lowest site to a copy of it, less that site's energy. A structure counts as rearranged, and not as a site, if an atom of the slab has left its place, or if the adatom lies over 2 Å below where it would touch the slab from above (by covalent radii).", "doubts": ["Some of these results are doubtful; see the notes after them."], "energies_eV": {"barrier for hopping, in the easiest direction": {"r²SCAN+rVV10": 0.004, "PBEsol": 0.001, "HSE06": 0.026}, "adsorption energy": {"r²SCAN+rVV10": -0.163, "rev-vdW-DF2": -0.156, "HSE06+D3(BJ)": -0.297}}, "not_found": ["rev-vdW-DF2 has no barrier for hopping in the easiest direction, as it didn't converge on a saddle at the top of the path."], "agreement_between_methods": ["The barrier for hopping spans 0.025 eV among these 3 methods, or 242% of their mean size.", "The adsorption energy spans 0.213 eV among these 4 methods, or 122% of their mean size.", "They agree on the sign of each energy that more than one of them gives."], "rates_per_second": {"about": "At 25, 100, 250 and 400 °C, for crossing one copy of that saddle from the site that its barrier counts from, by transition-state theory with no tunnelling or recrossing. The prefactors haven't been checked against measurements, and an error of 0.1 eV in a barrier changes a rate 49-fold at 25 °C and 5.6-fold at 400 °C.", "hopping, in the easiest direction": {"prefactor": "6.2e12, 7.8e12, 1.1e13, 1.4e13 (assumed to be kT/h, so these rates may be tenfold off or more)", "note": "The barrier is under 3 kT from 25 °C in r²SCAN+rVV10, PBEsol and HSE06. The motion is then no longer by separate hops, and the rate is only a scale.", "r²SCAN+rVV10": "5.3e12, 6.9e12, 1.0e13, 1.3e13", "PBEsol": "6.0e12, 7.5e12, 1.1e13, 1.4e13", "HSE06": "2.3e12, 3.5e12, 6.1e12, 9.0e12", "fastest_over_slowest": "2.6, 2.2, 1.7, 1.5"}}, "routes_in_r²SCAN+rVV10": {"barrier for hopping, in the easiest direction": "Routes of this height span the whole plane. On the corrected potential one of them has 4 moves, of 0.9, 0.6, 0.3 and 0.9 Å, and advances by (-2.6, 0.0) Å."}, "sites_and_saddles_in_r²SCAN+rVV10": {"lowest site": {"place": "a hexagon's centre", "nearest_neighbours_A": "1 B at 3.72, 1 N at 3.74, 1 N at 3.77, 1 B at 3.79, 1 B at 3.82, 1 N at 3.83", "height_over_the_clean_slab's_outermost_atom_A": 3.46, "most_displaced_atom_of_the_slab": "N, by 0.01 Å", "adatom's_Bader_charge_e": 0.05, "adatom's_Hirshfeld_moment_muB": 5.02, "cell's_moment_muB": 5.0, "highest_filled_and_lowest_empty_level_at_the_sampled_k_points_from_the_vacuum_eV": {"r²SCAN+rVV10": [-4.49, -2.7], "HSE06+D3(BJ)": [-4.64, -1.51]}, "atoms_around_the_adatom_A": "Mn 0.00 0.00 0.00; B 0.05 -1.34 -3.47; N -1.24 -0.60 -3.47; N 1.33 -0.60 -3.47; B -1.24 0.89 -3.47; B 1.33 0.89 -3.47; N 0.05 1.63 -3.47"}, "saddle of the hop": {"energy_over_the_lowest_site_eV": 0.004, "place": "0.3 Å from the site above N", "nearest_neighbours_A": "1 N at 3.33, 1 B at 3.57, 1 B at 3.59, 1 B at 3.77, 1 N at 4.02, 1 N at 4.03, 1 N at 4.18, 1 N at 4.21, 1 B at 4.23", "height_over_the_clean_slab's_outermost_atom_A": 3.29, "most_displaced_atom_of_the_slab": "N, by 0.02 Å", "adatom's_Bader_charge_e": 0.05, "adatom's_Hirshfeld_moment_muB": 5.01, "cell's_moment_muB": 5.0, "highest_filled_and_lowest_empty_level_at_the_sampled_k_points_from_the_vacuum_eV": {"r²SCAN+rVV10": [-4.43, -2.69], "HSE06+D3(BJ)": [-4.59, -1.54]}, "adatom's_rough_share_of_the_motion_along_the_path": 0.97, "atoms_around_the_adatom_A": "Mn 0.00 0.00 0.00; N -0.29 -0.14 -3.32; B 1.00 -0.88 -3.31; B -0.29 1.35 -3.31; B -1.58 -0.88 -3.31; N 2.28 -0.14 -3.30; N 0.99 2.09 -3.30; N 0.99 -2.37 -3.30"}}, "in_the_other_searches": {"rev-vdW-DF2": {"lowest site": {"place": "0.3 Å from a hexagon's centre", "nearest_neighbours_A": "1 B at 3.59, 2 N at 3.65, 2 B at 3.76, 1 N at 3.82", "size_of_the_adatom's_moment_muB": 5.0}}}, "clean_surface": {"band_edges_on_a_Γ_centred_3x3_mesh_from_the_vacuum_eV": {"r²SCAN+rVV10": [-6.15, -1.03], "HSE06+D3(BJ)": [-6.68, -0.94]}, "the_same_at_the_k_points_of_the_adatom's_runs,_which_can_miss_the_edges": {"r²SCAN+rVV10": [-6.32, -0.93], "HSE06+D3(BJ)": [-6.86, -0.94]}}, "free_atom": {"moment_muB": {"r²SCAN+rVV10": 5.0, "rev-vdW-DF2": 5.0, "PBEsol": 5.0, "HSE06+D3(BJ)": 5.0}}, "notes_on_the_results": {"doubts": ["The search in r²SCAN+rVV10 ended with a site or path that DFT hadn't converged and that might change a barrier."]}, "run_times": ["r²SCAN+rVV10 scan of a sheet's lattice constant in the DFT code (2 atoms): 7 s on 8 vCPUs (AMD EPYC).", "r²SCAN+rVV10 relaxation of a clean slab (50 atoms): 43 s on 16 vCPUs (AMD EPYC).", "search for sites and paths on the learned potential PET-OMat-S v1.0.0 (51 atoms): 54 s on 8 vCPUs (Intel Xeon).", "r²SCAN+rVV10 single points that steer the search in the DFT code, 6 runs (51 atoms): 11 to 17 s each on one H100.", "search for sites and paths on the learned potential PET-OMat-S v1.0.0, corrected to the DFT points so far, 15 runs (51 atoms): 135 to 474 s each on 8 vCPUs (AMD EPYC, Intel Xeon).", "r²SCAN+rVV10 points that settle a minimum, and its search for lower states, in the DFT code, 4 runs (51 atoms): 36 to 58 s each on one H100.", "r²SCAN+rVV10 points that settle a saddle, and its search for lower states, in the DFT code, 8 runs (51 atoms): 48 to 117 s each on one H100.", "r²SCAN+rVV10 single point of a clean slab, with the search for lower states, in the DFT code (50 atoms): 9 s on one H100.", "r²SCAN+rVV10 states of a free atom in the DFT code (1 atoms): 39 s on 8 vCPUs (AMD EPYC).", "r²SCAN+rVV10 single point of a clean slab, for its band edges, in the DFT code (50 atoms): 9 s on 32 vCPUs (Intel Xeon).", "r²SCAN+rVV10 single points for the adatom's vibrations in the DFT code, 2 runs (51 atoms): 21 to 25 s each on one H100.", "rev-vdW-DF2 scan of a sheet's lattice constant in the DFT code (2 atoms): 8 s on 8 vCPUs (AMD EPYC).", "rev-vdW-DF2 relaxation of a clean slab, 2 runs (50 atoms): 9 to 13 s each on one H100.", "rev-vdW-DF2 single point of a clean slab, with the search for lower states, in the DFT code (50 atoms): 10 s on one H100.", "rev-vdW-DF2 states of a free atom in the DFT code (1 atoms): 78 s on 8 vCPUs (Intel Xeon).", "rev-vdW-DF2 points that settle a minimum, and its search for lower states, in the DFT code, 6 runs (51 atoms): 28 to 64 s each on one H100.", "rev-vdW-DF2 points that settle a saddle, and its search for lower states, in the DFT code, 10 runs (51 atoms): 33 to 138 s each on one H100.", "rev-vdW-DF2 single points that steer the search in the DFT code, 6 runs (51 atoms): 11 to 22 s each on one H100.", "PBEsol scan of a sheet's lattice constant in the DFT code (2 atoms): 7 s on 8 vCPUs (AMD EPYC).", "PBEsol relaxation of a clean slab, 2 runs (50 atoms): 8 to 12 s each on one H100.", "PBEsol single point of a clean slab, with the search for lower states, in the DFT code (50 atoms): 9 s on one H100.", "PBEsol states of a free atom in the DFT code (1 atoms): 24 s on 8 vCPUs (Intel Xeon).", "PBEsol points that settle a minimum, and its search for lower states, in the DFT code, 3 runs (51 atoms): 49 to 69 s each on one H100.", "PBEsol points that settle a saddle, and its search for lower states, in the DFT code (51 atoms): 48 s on one H100.", "HSE06+D3(BJ) single point of a clean slab, with the search for lower states, in the DFT code (50 atoms): 18 s on one H100.", "HSE06+D3(BJ) states of a free atom in the DFT code (1 atoms): 58 s on 8 vCPUs (Intel Xeon).", "HSE06+D3(BJ) single point of a clean slab, for its band edges, in the DFT code (50 atoms): 9 s on one H100.", "HSE06+D3(BJ) single points, with the search for lower states, in the DFT code (51 atoms): 33 s on one H100."]}